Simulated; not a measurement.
{"formula": "PdGa2Sn", "space_group": "P2_1/m", "property": "plasma frequency and Fermi velocity", "method": {"name": "r²SCAN", "program": "The DFT code and BoltzTraP2 26.3.1", "known_error": "In our tests on 28 metals, its plasma frequencies missed the measured ones by 13% in the median and were mostly too high, most of all in the magnets Fe and FeSn, at 1.7 and 2.6 times the measured."}, "notes": ["BoltzTraP2 interpolated the bands from 2760 irreducible k-points. The sums over the Fermi surface are at 300 K, without spin–orbit coupling. The plasma frequency is Drude's, unscreened. All electrons are taken to have one mean free path λ, which isn't calculated. Correlations that make electrons heavier are left out.", "The remaining notes are on the crystal's structure and ground state.", "r²SCAN puts grey tin, the reference for Sn, about 0.1 eV per atom too far below white tin, the metal (against the real difference in Mehl et al., arXiv:2010.07168). So a metal's formation energy can be about 0.1 eV too high for each Sn atom, as our fit to measured intermetallics also finds, with a wide scatter. That changes its energy above the hull only where elemental Sn is a competing phase."], "caution": "The crystal's structure or ground state is in some doubt; see the notes after the results.", "values": {"plasma_frequency_eV": 6.59, "rms_fermi_velocity_1e5_m_per_s": 9.44, "resistivity_times_mean_free_path_1e-16_ohm_m2": 11.2, "lowest_plasma_frequency_eV": 5.89, "highest_plasma_frequency_eV": 7.62, "resistivity_times_mean_free_path_along_best_axis_1e-16_ohm_m2": 8.82, "resistivity_times_mean_free_path_along_worst_axis_1e-16_ohm_m2": 13.5}, "structure": {"cell": {"a": 3.949, "b": 8.165, "c": 4.766, "beta": 103.99}, "sites": [["Pd", "2e", 0.2578, 0.25, 0.4771], ["Ga", "4f", 0.3405, 0.5396, 0.714], ["Sn", "2e", 0.9002, 0.25, 0.9018]], "relaxed_in": "r²SCAN", "starting_structure": "a calculated one from the Alexandria database"}, "ground_state": {"method": "r²SCAN", "program": "dft", "energy_above_hull_meV_per_atom": 143, "magnetic_order": "none"}, "notes_on_the_results": {"notes": ["The plasma frequency is 7.62 eV at 13° from the normal to the bc plane, 6.14 along b and 5.89 at 13° from c, with a root mean square of 6.59. On their own k-mesh, these sums have 0.35 states per eV and atom at the Fermi level.", "The resistivity times λ is 8.82 × 10⁻¹⁶ Ω m² at 13° from the normal to the bc plane, 12.4 along b and 13.5 at 13° from c, with a harmonic mean of 11.2.", "The remaining notes are on the crystal's structure and ground state.", "Started from a learned potential's guess instead, DFT relaxes the crystal into another form, with space group Cmcm and 18.79 Å³ per atom, which is 7 meV per atom lower, and which the energy above the hull doesn't count."]}, "run_times": {"this_property": ["r²SCAN single point with band energies, 8 runs (8 atoms, 320 k-points): from 7 s (bands at 320 k-points) to 34 s (bands at 1,380 k-points) on 16 vCPUs, summing to 2.5 min.", "BoltzTraP2, band interpolation and Boltzmann transport, 4 runs (8 atoms, 7 bands): from 20 s (412 irreducible k-points) to 86 s (2,760 irreducible k-points) on 4 vCPUs (AMD EPYC), summing to 2.6 min.", "Together these used 50 vCPU-minutes."]}}